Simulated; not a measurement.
{"formula": "SrTe", "space_group": "Fm-3m", "property": "vacancy", "of": {"defect": "Sr vacancy", "charge": 0}, "method": {"name": "r²SCAN+rVV10 supercell, relaxed in a fixed cell", "program": "dft", "known_error": "In 25 pure metals the vacancy's energy was 0.3 eV from the measured one on average and up to 1.1 eV off, and five vacancies other than O's in compounds with a gap were 0.2 to 1.1 eV too low; no alloy or metallic compound was checked, and of magnetic compounds only two oxides, whose O vacancies were 0.3 and 0.9 eV too high."}, "notes": ["It is in a supercell of 64 atoms that repeats every 13.3 Å.", "In the compound the chemical potential of Sr is at most its element's, and wherever it is lower, the vacancy costs less by as much.", "This functional tends to spread holes that may really be localised, with a distortion and a deep level, and no starting structure was made to localise a single one.", "Only the neutral defect was calculated, though in a crystal with a gap a charged one may cost less.", "The values leave out spin–orbit coupling.", "The remaining notes are on the crystal's structure and ground state.", "The gap in r²SCAN+rVV10 is typically 20 to 30% too narrow, by our tests.", "With spin–orbit coupling a gap in r²SCAN+rVV10 is usually too narrow, so it needn't be nearer the real one than the gap without."], "caution": "Some of these results are doubtful; see the notes after them.", "structure": {"cell": {"a": 6.666}, "sites": [["Sr", "4a", 0, 0, 0], ["Te", "4b", 0.5, 0.5, 0.5]], "relaxed_in": "r²SCAN+rVV10", "starting_structure": "a calculated one from the Materials Project"}, "values": {"formation_energy_with_its_atom_put_in_its_element_eV": 6.61, "the_same_with_no_atom_moved_eV": 6.7, "element_as": "fcc Sr (space group Fm-3m, ferromagnetic in r²SCAN+rVV10, unlike the real metal; the moments lower that metal by about 8 meV per Sr atom)", "change_of_net_moment_muB": null}, "ground_state": {"method": "r²SCAN+rVV10", "program": "dft", "energy_above_hull_meV_per_atom": 0, "magnetic_order": "none"}, "notes_on_the_results": {"notes": ["Relaxing moves the nearest atoms: 6 Te by 0.04 Å outwards.", "It has a moment of 1.16 μB. This cell's electrons don't divide between the spins in whole numbers, as a lone defect's would, so its moment is unsure. The crystal's gap in r²SCAN+rVV10 is 2.08 eV, and the vacancy leaves 2.0 holes in the valence band or near it. Electrons or holes crowd the band of so small a cell, and an estimate of that, 0.03 eV, has been taken off the energy.", "A learned potential (PET-OMat) gave DFT its first guess, and found no other low minimum by pushing the atoms around this vacancy. A further starting structure for DFT had a new bond between two of the vacancy's anions. That gave no clearly lower form."]}, "run_times": {"this_property": ["The learned potential PET-OMat, relaxations of a supercell with a vacancy (63 atoms, 1 defect position): 21 s on 16 vCPUs (Intel Xeon).", "r²SCAN+rVV10 relaxation in a fixed cell, 5 runs (4 k-points): from 26 s (63 atoms, 4 steps) to 64 s (63 atoms, 8 steps) on 16 vCPUs (AMD EPYC), summing to 3.0 min.", "r²SCAN+rVV10 single point, 6 runs (63 atoms, spin-polarised): from 24 s (4 k-points) to 45 s (2×2×2 k-mesh) on 16 vCPUs (AMD EPYC), summing to 3.3 min.", "r²SCAN+rVV10 single point, 2 runs (2 atoms): 4 s (128 k-points) and 4 s (256 k-points) on 4 vCPUs (AMD EPYC).", "Together these used 1.8 vCPU-hours.", "Its runs, timed or not, include those on the perfect crystal, but not any shared ones behind its element's energy."]}}